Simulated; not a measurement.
{"film": "amorphous InGaZnO₄ of low density (5.53 g/cm³)", "defect": "one H in an oxygen vacancy", "method": "Plane-wave PAW DFT in VASP 6.6.1, with the potentials In_d, Ga_d_GW, Zn, O and H, at 450 eV, in a periodic amorphous cell of about 72 metal atoms, made self-consistent at the one k-point (¼, ¼, ¼). Each run begins with a rough one in PBEsol, which in a charged cell gives a BRMIX warning, as it starts from neutral atoms. Every run is a single point at a structure that r²SCAN relaxed in our DFT code, in a cell that a learned potential had quenched. A defect's structure is a minimum from a search about one site. It needn't be the lowest there, nor its charge the stable one. The cell has one defect for about 100 O, and a uniform background cancels any charge. Its O are matched to the perfect film's by the least movement, which also names any vacant site, and a distance from the defect is from the nearest of that site and its H. r²SCAN and LAK are meta-GGAs, and HSE06 is a screened hybrid. A shift is a core electron's binding energy, as XPS sees it, less its element's mean in the perfect cell. An initial-state shift has no hole, and is that of the depth of r²SCAN's 1s level, for the metals too. A shift with the hole comes from the cost in total energy of taking an electron from one atom's O 1s, In 3d, Ga 2p or Zn 2p shell and out of the cell, while the valence electrons relax, without spin, and the atoms and the other core electrons are held. That cost less the 1s level's depth is set against its mean over eight O, or two atoms of that metal, drawn at random from the perfect cell, and the difference is added to the initial-state shift. A defect's cell is aligned with the perfect one on the levels of the half of the atoms that lie furthest from the defect. The atoms described are any hydroxyl's O, the nearest metal to any H on metal and, where electrons are trapped, the nearby metal or pair of metals whose spheres gain most s electrons in r²SCAN. Beside an H, those must also match the metals that hold the electrons in our DFT code. If that leaves no O or no metal, the most changed one is added, which is that within 4 Å whose 1s level the defect moves most, up or down. In, Ga and Zn count as bonded to O within 2.65, 2.35 and 2.5 Å, and to H within 2.45, 2.2 and 2.25, and H to O within 1.3.", "film's_making": "The film is modelled by 8 cubic, periodic and stoichiometric cells of 168 atoms, with no surface and no hydrogen of their own. A learned potential cooled each from a melt, at 10 K/ps from 1,900 to 700 K, in a swollen box that it then released, which left it less dense, with wider voids. r²SCAN relaxed the cells to zero pressure, though a cube keeps a shear stress of about 1 GPa, and aged them: it put a vacancy (neutral, and +2) or a proton at each O, or a hydride beside each metal atom, relaxed, undid that and relaxed again, and kept any form that was over 0.04 eV lower with no O–O or metal–metal bond. A wider search can still find lower ones. A sputtered or ALD film isn't made so, and its structure may differ.", "known_errors": "An initial-state shift can have the wrong sign beside a defect: in our first 450 or so defects, r²SCAN's hole added 0.4 to 1.0 eV at a hydroxyl, and took 0.3 to 1.0 eV from a metal with trapped electrons, 0.2 ± 0.1 from a hydride's metal and 0.1 ± 0.2 from an O beside a vacancy. Beside a charged defect that was alone, with no free carriers, the shifts would be roughly 0.2 eV higher for each positive charge and lower for each negative one, which can be 100% of them, and that isn't added. The few drawn atoms leave the zero of the shifts with a hole unsure by about 0.04 eV, or 8% of a shift of 0.5 eV. In five defects' cells, a cutoff of 600 eV or four k-points moved r²SCAN's shifts by at most 0.01 eV, or 2% of their mean size. Between gases, such shifts were within about 5% of those of PySCF with all electrons, though each metal had only two or three gases. No larger cell was tried, and no second code has repeated a film.", "lab_check": "Against hydroxyls' measured O 1s shifts in eight crystalline hydroxides and oxyhydroxides, r²SCAN's were 14% (0.16 eV) off on average, mostly too small, which passes our bar of 25%. LAK's and HSE06's were 12% off. In amorphous InGaZnO₄, ZnGa₂O₄ and ZnAl₂O₄, seven separations of O 1s from a metal's line, less the same in that metal's own oxide, were 92% (0.23 eV) off in r²SCAN, which misses that bar, though the sources themselves scatter by 0.1 to 0.3 eV. The shifts of metal–metal bonds in GaSe and InSe had the right sign and were 33% too small, but are too few for a test. No shift at a vacancy or a hydride was checked.", "series": "XPS shifts: single H atoms in oxygen vacancies in amorphous InGaZnO₄ of low density (5.53 g/cm³)", "cell": {"name": "cell 1, site 145", "atoms_with_no_defect": "In24 Ga24 Zn24 O96", "side_Å": 13.11, "film's_density_g/cm³": 5.53}, "charge": "−1", "hydrogen_is": "H on metal", "metals_about_the_vacant_site_in_the_perfect_film": "In3Ga", "atoms_within_4_Å_of_the_defect_or_described_below,_by_their_numbers_in_this_cell,_xyz_in_Å": "the vacant site: 0.71 -0.75 0.01; H 167: 0.00 0.00 0.00; Ga 28: -0.71 -0.69 -1.37; In 13: 1.20 1.44 -0.66; In 3: 0.32 -2.74 0.95; O 99: 2.33 0.73 0.98; O 91: -1.26 -2.09 -0.21; O 147: -0.23 1.07 -2.26; In 8: 3.07 -1.92 0.36; O 162: 0.34 -1.71 -2.58; O 106: -0.56 2.76 -0.02; O 121: 2.48 0.26 -2.00; O 84: 0.03 -1.43 2.73; In 18: 1.43 0.16 2.75; In 22: -1.60 1.98 1.72; O 101: -2.37 -0.47 -2.15; O 105: -2.80 0.20 1.69; O 158: 0.09 1.69 2.83; Zn 48: 2.32 -1.55 -2.80; Zn 51: -2.83 -1.62 0.73; O 90: 3.40 -2.75 -1.63; Zn 68: -1.55 2.85 -1.91; O 163: 3.01 -1.32 3.10; Zn 64: 1.17 0.90 -3.67; O 95: 4.69 -0.56 0.08", "about_this_form": ["Its H is bonded as at charge +1, and metals nearby trap the two further electrons. Except in Ga-rich films with no In, such forms nearly always lie over their site's form at +1 in HSE06, even with the Fermi level at the conduction edge."], "atoms": [{"line": "O 1s of atom 163", "is": "the most changed O within 4 Å", "neighbours_(and_how_many_O_each_metal_has)": "Ga at 1.87 Å (4 O), Zn at 2.01 Å (4 O), In at 2.20 Å (5 O)", "from_the_defect_Å": 3.89, "in_the_perfect_film": "Ga at 1.84 Å (4 O), Zn at 1.94 Å (4 O), In at 2.16 Å (5 O)", "moved_from_there_Å": 0.14, "initial-state_shift_in_r²SCAN_eV": -0.12, "of_which_the_change_from_the_perfect_film_eV": 0.27, "shift_with_the_hole_eV": {"r²SCAN": -0.13, "LAK": -0.13, "HSE06": -0.16}}, {"line": "Ga 2p of atom 28", "is": "the nearest metal to an H on metal", "neighbours": "O at 1.85, 1.89, 1.91 and 2.03 Å; H at 1.69 Å; nearest metal In at 2.95 Å", "from_the_defect_Å": 1.69, "in_the_perfect_film": "O at 1.87, 1.89, 1.90, 1.94 and 2.06 Å; nearest metal In at 3.04 Å", "moved_from_there_Å": 0.28, "initial-state_shift_in_r²SCAN_eV": -0.1, "of_which_the_change_from_the_perfect_film_eV": 0.26, "shift_with_the_hole_eV": {"r²SCAN": -0.32, "LAK": -0.28, "HSE06": -0.34}}, {"line": "In 3d of atom 3", "is": "a metal with a share of the trapped electrons", "neighbours": "O at 2.07, 2.19 and 2.23 Å; nearest metal In at 2.93 Å", "from_the_defect_Å": 2.23, "in_the_perfect_film": "O at 2.06, 2.07, 2.15, 2.19 and 2.32 Å; nearest metal Ga at 3.13 Å", "moved_from_there_Å": 0.24, "s_electrons_gained_in_r²SCAN": 0.17, "initial-state_shift_in_r²SCAN_eV": 0.5, "of_which_the_change_from_the_perfect_film_eV": 0.35, "shift_with_the_hole_eV": {"r²SCAN": 0.0, "LAK": 0.02, "HSE06": 0.0}}, {"line": "In 3d of atom 8", "is": "a metal with a share of the trapped electrons", "neighbours": "O at 2.05, 2.14 and 2.18 Å; nearest metal In at 2.93 Å", "from_the_defect_Å": 2.65, "in_the_perfect_film": "O at 2.13, 2.15, 2.17, 2.25, 2.29 and 2.46 Å; nearest metal Zn at 3.02 Å", "moved_from_there_Å": 0.71, "s_electrons_gained_in_r²SCAN": 0.1, "initial-state_shift_in_r²SCAN_eV": 0.23, "of_which_the_change_from_the_perfect_film_eV": 0.19, "shift_with_the_hole_eV": {"r²SCAN": -0.22, "LAK": -0.22, "HSE06": -0.25}}], "other_atoms_within_4_Å": {"columns": "the atom (and its neighbours), its distance from the defect in Å, its initial-state shift in r²SCAN, and the change in that from the perfect film, in eV", "rows": ["In 13 (5 O and 1 H, was 6 O) 1.99 0.01 0.09", "O 99 (In2Zn, was In3Zn) 2.39 -0.15 0.07", "O 91 (InGaZn) 2.40 -0.41 -0.02", "O 147 (In2GaZn2, was InGaZn2) 2.51 -0.35 -0.13", "O 162 (Ga2Zn) 2.80 0.28 0.12", "O 106 (In3Zn) 2.82 0.28 -0.03", "O 121 (InZn3, was In2Zn2) 2.86 -0.15 0.04", "O 84 (In3Zn) 2.88 0.42 0.00", "In 18 (5 O) 2.97 -0.20 0.08", "In 22 (5 O) 3.07 -0.07 0.15", "O 101 (InGaZn) 3.23 -0.41 0.02", "O 105 (In2GaZn) 3.28 0.39 0.06", "O 158 (In2Zn) 3.30 -0.47 0.11", "Zn 48 (4 O) 3.33 -0.05 0.00", "Zn 51 (4 O) 3.34 -0.10 -0.02", "O 90 (InGaZn) 3.73 0.01 0.14", "Zn 68 (5 O) 3.76 -0.25 -0.08", "Zn 64 (5 O, was 4 O) 3.95 -0.35 -0.19", "O 95 (In2Zn2) 3.98 -0.26 0.20"]}, "initial-state_shifts_in_r²SCAN_of_the_cell's_95_O": {"mean_change_from_the_perfect_film_of_the_13_within_4_Å_eV": 0.07, "greatest_eV": {"here": 0.88, "at_the_same_sites_in_the_perfect_film": 1.17}, "number_over_+0.8_eV": {"here": 2, "at_the_same_sites_in_the_perfect_film": 2}}, "rough_addition_to_the_shifts_beside_the_defect_if_it_were_alone,_with_no_background_or_free_carriers,_as_a_point_charge_in_the_film's_calculated_static_permittivity_eV": -0.23, "mean_seconds_for_one_hole_on_16_vCPUs,_with_the_last_two_starting_from_r²SCAN's_orbitals": {"the start in PBEsol": 283, "r²SCAN": 492, "LAK": 636, "HSE06": 2926}, "run_times": ["r²SCAN ground state, with core levels and field gradients, in VASP, 2 runs (168 atoms): 419 to 1,008 s each on 16 vCPUs (AMD EPYC).", "single points with a core hole in r²SCAN, then LAK, then HSE06, in VASP, 4 runs (168 atoms): 3,277 to 5,423 s each on 16 vCPUs (AMD EPYC, Intel Xeon).", "LAK ground state, with core levels and field gradients, in VASP (168 atoms): 666 s on 16 vCPUs (AMD EPYC).", "HSE06 ground state, with core levels and field gradients, in VASP (168 atoms): 3,236 s on 16 vCPUs (Intel Xeon)."]}